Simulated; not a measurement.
{"material": "amorphous B₀.₈Ca₀.₂O₁.₄ on 4H-SiC", "family": "amorphous insulators on GaN and silicon carbide", "design": {"channel": "4H-SiC", "host": "B", "guest": "Ca", "share": 0.2, "nitrogen": 0}, "what": "one periodic stack of amorphous B₀.₈Ca₀.₂O₁.₄ and 4H-SiC(0001), with two interfaces", "formula": "Ca10B40C120H24O82Si120", "method": "Quenched from the melt with the learned potential PET-MAD, and partly relaxed in r²SCAN with the channel's inner planes held. The barriers use this stack's line-up, HSE06 edges for the channel, and dielectric-dependent PBE0 edges for the vibrating glass. The channel is two mirrored halves, whose backs are capped with hydrogen and face each other across a gap.", "check_against_measurements": {"summary": "Barriers for holes were compared with 18 photoemission values from three groups, mostly of simple oxides on GaN. A change of insulator within one group's values was 0.63 eV off, against 1.03 eV for predicting no change, but among the metal oxides alone it was hardly better than predicting no change. Barriers for electrons failed the same check (1.6 eV off, no better than no change), and oxynitrides, the interface's own dipole and the other properties are unchecked.", "properties": {"barrier for holes": {"bar": "missed, with an error in a change of 0.63 eV, where 0.5 was allowed and predicting no change gives 1.03", "least_change_taken_as_resolved": "0.65 eV"}}, "failed": {"barrier for electrons": "an error in a change of 1.63 eV, against a bar of 0.50 and 1.60 for predicting no change"}}, "known_limit": "Against 12 measured cases on GaN and SiC, ten of this method's conduction edges were within about 0.8 eV, as often high as low. MgO's was about 3 eV too low, and that of an oxide of Al and Ti 1.5 eV too high. So a change in the barrier for electrons between insulators was no better than predicting none.", "caveats": ["By our own rule, a cell is partly crystallised if its cations' strongest Bragg peak is over half a perfect crystal's. Glassy ones have 0.15 to 0.4 of it, and some lie between.", "The hybrid's gaps of these glasses can miss those of real films by about 2 eV either way. Silica's is 9.9 eV against a measured 8.9 (Afanas'ev and Stesmans, 2000), and MgO's barriers on GaN are 2.3 eV for holes and 0.1 for electrons, against a measured 1.2 and 2.8 (Supardan and colleagues, 2019)."], "quench_ps": 13.8, "partly_crystallised": false, "strongest_bragg_peak_of_the_cations": 0.151, "barriers_ev": {"electrons": 3.353, "holes": 2.136}, "r2scan_gap_at_one_k_point_ev": 1.279, "largest_force_left_ev_angstrom": 0.101, "structure_from_learned_potential": {"lattice_angstrom": [[9.228, 5.328, 0.0], [-9.228, 5.328, 0.0], [0.0, 0.0, 49.793]], "sites_fractional": [["Si", 0.0062, 0.5083, 0.5503], ["Si", 0.1697, 0.8412, 0.55], ["Si", 0.9929, 0.9934, 0.5507], ["Si", 0.1592, 0.3287, 0.5521], ["Si", 0.3253, 0.6659, 0.5502], ["Si", 0.3294, 0.164, 0.5494], ["Si", 0.4986, 0.5066, 0.5512], ["Si", 0.6602, 0.8296, 0.5494], ["Si", 0.491, 0.0023, 0.5517], ["Si", 0.6691, 0.3376, 0.5499], ["Si", 0.829, 0.6609, 0.5506], ["Si", 0.838, 0.1705, 0.5522], ["C", 0.1664, 0.6727, 0.5367], ["C", 0.3324, 0.0031, 0.5357], ["C", 0.161, 0.1641, 0.5384], ["C", 0.3283, 0.4977, 0.539], ["C", 0.4947, 0.8344, 0.5386], ["C", 0.4983, 0.3369, 0.539], ["C", 0.6654, 0.6659, 0.5372], ["C", 0.8291, 0.9994, 0.5385], ["C", 0.6663, 0.1666, 0.54], ["C", 0.8359, 0.5007, 0.5372], ["C", 0.9961, 0.8296, 0.5384], ["C", 0.0, 0.3367, 0.5382], ["Si", 0.1667, 0.668, 0.4995], ["Si", 0.3333, 0.0002, 0.4991], ["Si", 0.1653, 0.1661, 0.5001], ["Si", 0.332, 0.499, 0.5004], ["Si", 0.4985, 0.8338, 0.5002], ["Si", 0.4997, 0.3343, 0.5002], ["Si", 0.6665, 0.6662, 0.4996], ["Si", 0.8326, 0.0001, 0.5002], ["Si", 0.6667, 0.1663, 0.5007], ["Si", 0.8344, 0.5003, 0.4996], ["Si", 0.9992, 0.8324, 0.5001], ["Si", 0.0001, 0.334, 0.5002], ["C", 0.1667, 0.5, 0.4873], ["C", 0.3333, 0.8333, 0.4873], ["C", 0.1667, 1.0, 0.4873], ["C", 0.3333, 0.3333, 0.4873], ["C", 0.5, 0.6667, 0.4873], ["C", 0.5, 0.1667, 0.4873], ["C", 0.6667, 0.5, 0.4873], ["C", 0.8333, 0.8333, 0.4873], ["C", 0.6667, 1.0, 0.4873], ["C", 0.8333, 0.3333, 0.4873], ["C", 0.0, 0.6667, 0.4873], ["C", 0.0, 0.1667, 0.4873], ["Si", 0.1667, 0.5, 0.4492], ["Si", 0.3333, 0.8333, 0.4492], ["Si", 0.1667, 1.0, 0.4492], ["Si", 0.3333, 0.3333, 0.4492], ["Si", 0.5, 0.6667, 0.4492], ["Si", 0.5, 0.1667, 0.4492], ["Si", 0.6667, 0.5, 0.4492], ["Si", 0.8333, 0.8333, 0.4492], ["Si", 0.6667, 1.0, 0.4492], ["Si", 0.8333, 0.3333, 0.4492], ["Si", 0.0, 0.6667, 0.4492], ["Si", 0.0, 0.1667, 0.4492], ["C", 0.1667, 0.6667, 0.4366], ["C", 0.3333, 0.0, 0.4366], ["C", 0.1667, 0.1667, 0.4366], ["C", 0.3333, 0.5, 0.4366], ["C", 0.5, 0.8333, 0.4366], ["C", 0.5, 0.3333, 0.4366], ["C", 0.6667, 0.6667, 0.4366], ["C", 0.8333, 0.0, 0.4366], ["C", 0.6667, 0.1667, 0.4366], ["C", 0.8333, 0.5, 0.4366], ["C", 0.0, 0.8333, 0.4366], ["C", 0.0, 0.3333, 0.4366], ["Si", 0.1667, 0.6667, 0.3986], ["Si", 0.3333, 0.0, 0.3986], ["Si", 0.1667, 0.1667, 0.3986], ["Si", 0.3333, 0.5, 0.3986], ["Si", 0.5, 0.8333, 0.3986], ["Si", 0.5, 0.3333, 0.3986], ["Si", 0.6667, 0.6667, 0.3986], ["Si", 0.8333, 0.0, 0.3986], ["Si", 0.6667, 0.1667, 0.3986], ["Si", 0.8333, 0.5, 0.3986], ["Si", 0.0, 0.8333, 0.3986], ["Si", 0.0, 0.3333, 0.3986], ["C", 1.0, 0.5, 0.3861], ["C", 0.1667, 0.8333, 0.3861], ["C", 0.0, 0.0, 0.3861], ["C", 0.1667, 0.3333, 0.3861], ["C", 0.3333, 0.6667, 0.3861], ["C", 0.3333, 0.1667, 0.3861], ["C", 0.5, 0.5, 0.3861], ["C", 0.6667, 0.8333, 0.3861], ["C", 0.5, 1.0, 0.3861], ["C", 0.6667, 0.3333, 0.3861], ["C", 0.8333, 0.6667, 0.3861], ["C", 0.8333, 0.1667, 0.3861], ["Si", 1.0, 0.5, 0.3481], ["Si", 0.1667, 0.8333, 0.3481], ["Si", 0.0, 0.0, 0.3481], ["Si", 0.1667, 0.3333, 0.3481], ["Si", 0.3333, 0.6667, 0.3481], ["Si", 0.3333, 0.1667, 0.3481], ["Si", 0.5, 0.5, 0.3481], ["Si", 0.6667, 0.8333, 0.3481], ["Si", 0.5, 1.0, 0.3481], ["Si", 0.6667, 0.3333, 0.3481], ["Si", 0.8333, 0.6667, 0.3481], ["Si", 0.8333, 0.1667, 0.3481], ["C", 0.1667, 0.6667, 0.3354], ["C", 0.3333, 0.0, 0.3354], ["C", 0.1667, 0.1667, 0.3354], ["C", 0.3333, 0.5, 0.3354], ["C", 0.5, 0.8333, 0.3354], ["C", 0.5, 0.3333, 0.3354], ["C", 0.6667, 0.6667, 0.3354], ["C", 0.8333, 0.0, 0.3354], ["C", 0.6667, 0.1667, 0.3354], ["C", 0.8333, 0.5, 0.3354], ["C", 0.0, 0.8333, 0.3354], ["C", 0.0, 0.3333, 0.3354], ["H", 0.1667, 0.6667, 0.3139], ["H", 0.3333, 0.0, 0.3139], ["H", 0.1667, 0.1667, 0.3139], ["H", 0.3333, 0.5, 0.3139], ["H", 0.5, 0.8333, 0.3139], ["H", 0.5, 0.3333, 0.3139], ["H", 0.6667, 0.6667, 0.3139], ["H", 0.8333, 0.0, 0.3139], ["H", 0.6667, 0.1667, 0.3139], ["H", 0.8333, 0.5, 0.3139], ["H", 0.0, 0.8333, 0.3139], ["H", 0.0, 0.3333, 0.3139], ["Si", 0.9985, 0.5016, 0.9988], ["Si", 0.1724, 0.8348, 0.0003], ["Si", 0.0032, 0.0066, 1.0], ["Si", 0.1655, 0.3297, 0.9998], ["Si", 0.3319, 0.6673, 0.9977], ["Si", 0.3349, 0.169, 0.0021], ["Si", 0.5025, 0.5025, 0.0002], ["Si", 0.6642, 0.833, 0.9987], ["Si", 0.4937, 0.9946, 0.9999], ["Si", 0.6676, 0.3399, 0.0001], ["Si", 0.8299, 0.6649, 0.0001], ["Si", 0.8337, 0.167, 0.0063], ["C", 0.1664, 0.6666, 0.0124], ["C", 0.3338, 0.0015, 0.0138], ["C", 0.1675, 0.1676, 0.0138], ["C", 0.3322, 0.499, 0.0109], ["C", 0.4984, 0.8331, 0.0124], ["C", 0.5009, 0.3353, 0.0135], ["C", 0.6665, 0.6687, 0.0132], ["C", 0.8338, 0.0, 0.0126], ["C", 0.6646, 0.1671, 0.0102], ["C", 0.8336, 0.501, 0.0134], ["C", 0.0006, 0.8349, 0.0102], ["C", 0.0009, 0.3342, 0.0125], ["Si", 0.1669, 0.667, 0.0502], ["Si", 0.3331, 0.9994, 0.0511], ["Si", 0.167, 0.167, 0.0511], ["Si", 0.3336, 0.5002, 0.0498], ["Si", 0.4988, 0.8324, 0.0501], ["Si", 0.5005, 0.3346, 0.051], ["Si", 0.6661, 0.6667, 0.0506], ["Si", 0.8334, 0.9994, 0.0511], ["Si", 0.6657, 0.1668, 0.0507], ["Si", 0.8334, 0.5008, 0.0507], ["Si", 0.0001, 0.8332, 0.0499], ["Si", 0.0009, 0.3341, 0.051], ["C", 0.1667, 0.5, 0.0631], ["C", 0.3333, 0.8333, 0.0631], ["C", 0.1667, 1.0, 0.0631], ["C", 0.3333, 0.3333, 0.0631], ["C", 0.5, 0.6667, 0.0631], ["C", 0.5, 0.1667, 0.0631], ["C", 0.6667, 0.5, 0.0631], ["C", 0.8333, 0.8333, 0.0631], ["C", 0.6667, 1.0, 0.0631], ["C", 0.8333, 0.3333, 0.0631], ["C", 0.0, 0.6667, 0.0631], ["C", 0.0, 0.1667, 0.0631], ["Si", 0.1667, 0.5, 0.1011], ["Si", 0.3333, 0.8333, 0.1011], ["Si", 0.1667, 1.0, 0.1011], ["Si", 0.3333, 0.3333, 0.1011], ["Si", 0.5, 0.6667, 0.1011], ["Si", 0.5, 0.1667, 0.1011], ["Si", 0.6667, 0.5, 0.1011], ["Si", 0.8333, 0.8333, 0.1011], ["Si", 0.6667, 1.0, 0.1011], ["Si", 0.8333, 0.3333, 0.1011], ["Si", 0.0, 0.6667, 0.1011], ["Si", 0.0, 0.1667, 0.1011], ["C", 0.1667, 0.6667, 0.1138], ["C", 0.3333, 0.0, 0.1138], ["C", 0.1667, 0.1667, 0.1138], ["C", 0.3333, 0.5, 0.1138], ["C", 0.5, 0.8333, 0.1138], ["C", 0.5, 0.3333, 0.1138], ["C", 0.6667, 0.6667, 0.1138], ["C", 0.8333, 0.0, 0.1138], ["C", 0.6667, 0.1667, 0.1138], ["C", 0.8333, 0.5, 0.1138], ["C", 0.0, 0.8333, 0.1138], ["C", 0.0, 0.3333, 0.1138], ["Si", 0.1667, 0.6667, 0.1517], ["Si", 0.3333, 0.0, 0.1517], ["Si", 0.1667, 0.1667, 0.1517], ["Si", 0.3333, 0.5, 0.1517], ["Si", 0.5, 0.8333, 0.1517], ["Si", 0.5, 0.3333, 0.1517], ["Si", 0.6667, 0.6667, 0.1517], ["Si", 0.8333, 0.0, 0.1517], ["Si", 0.6667, 0.1667, 0.1517], ["Si", 0.8333, 0.5, 0.1517], ["Si", 0.0, 0.8333, 0.1517], ["Si", 0.0, 0.3333, 0.1517], ["C", 1.0, 0.5, 0.1642], ["C", 0.1667, 0.8333, 0.1642], ["C", 0.0, 0.0, 0.1642], ["C", 0.1667, 0.3333, 0.1642], ["C", 0.3333, 0.6667, 0.1642], ["C", 0.3333, 0.1667, 0.1642], ["C", 0.5, 0.5, 0.1642], ["C", 0.6667, 0.8333, 0.1642], ["C", 0.5, 1.0, 0.1642], ["C", 0.6667, 0.3333, 0.1642], ["C", 0.8333, 0.6667, 0.1642], ["C", 0.8333, 0.1667, 0.1642], ["Si", 1.0, 0.5, 0.2023], ["Si", 0.1667, 0.8333, 0.2023], ["Si", 0.0, 0.0, 0.2023], ["Si", 0.1667, 0.3333, 0.2023], ["Si", 0.3333, 0.6667, 0.2023], ["Si", 0.3333, 0.1667, 0.2023], ["Si", 0.5, 0.5, 0.2023], ["Si", 0.6667, 0.8333, 0.2023], ["Si", 0.5, 1.0, 0.2023], ["Si", 0.6667, 0.3333, 0.2023], ["Si", 0.8333, 0.6667, 0.2023], ["Si", 0.8333, 0.1667, 0.2023], ["C", 0.1667, 0.6667, 0.2149], ["C", 0.3333, 0.0, 0.2149], ["C", 0.1667, 0.1667, 0.2149], ["C", 0.3333, 0.5, 0.2149], ["C", 0.5, 0.8333, 0.2149], ["C", 0.5, 0.3333, 0.2149], ["C", 0.6667, 0.6667, 0.2149], ["C", 0.8333, 0.0, 0.2149], ["C", 0.6667, 0.1667, 0.2149], ["C", 0.8333, 0.5, 0.2149], ["C", 0.0, 0.8333, 0.2149], ["C", 0.0, 0.3333, 0.2149], ["H", 0.1667, 0.6667, 0.2364], ["H", 0.3333, 0.0, 0.2364], ["H", 0.1667, 0.1667, 0.2364], ["H", 0.3333, 0.5, 0.2364], ["H", 0.5, 0.8333, 0.2364], ["H", 0.5, 0.3333, 0.2364], ["H", 0.6667, 0.6667, 0.2364], ["H", 0.8333, 0.0, 0.2364], ["H", 0.6667, 0.1667, 0.2364], ["H", 0.8333, 0.5, 0.2364], ["H", 0.0, 0.8333, 0.2364], ["H", 0.0, 0.3333, 0.2364], ["O", 0.721, 0.2854, 0.7063], ["O", 0.3758, 0.1928, 0.7845], ["Ca", 0.1321, 0.6372, 0.9362], ["B", 0.6078, 0.0234, 0.7648], ["Ca", 0.1995, 0.7428, 0.8311], ["O", 0.1863, 0.6563, 0.6221], ["O", 0.6666, 0.6401, 0.8012], ["O", 0.5884, 0.3612, 0.7365], ["B", 0.2862, 0.1237, 0.9437], ["O", 0.5264, 0.236, 0.6329], ["O", 0.7452, 0.4131, 0.8249], ["O", 0.2805, 0.3271, 0.7076], ["B", 0.9154, 0.7143, 0.8944], ["O", 0.2799, 0.6665, 0.7998], ["B", 0.2523, 0.1738, 0.7749], ["O", 0.0887, 0.5008, 0.7187], ["O", 0.1591, 0.7234, 0.6662], ["Ca", 0.4165, 0.121, 0.7386], ["Ca", 0.2649, 0.9453, 0.6778], ["O", 0.3245, 0.0286, 0.9334], ["O", 0.4724, 0.9439, 0.7503], ["O", 0.5369, 0.5056, 0.967], ["O", 0.6995, 0.732, 0.7563], ["O", 0.3163, 0.0223, 0.6216], ["O", 0.9944, 0.8964, 0.7471], ["B", 0.1233, 0.5576, 0.7442], ["O", 0.0603, 0.0214, 0.8471], ["B", 0.1075, 0.6334, 0.6457], ["O", 0.1511, 0.3002, 0.967], ["O", 0.6816, 0.9386, 0.6448], ["O", 0.4773, 0.5923, 0.8297], ["B", 0.1993, 0.2364, 0.7283], ["O", 0.3197, 0.6558, 0.8578], ["O", 0.3366, 0.1733, 0.9695], ["O", 0.457, 0.0091, 0.5837], ["O", 0.9719, 0.9653, 0.5829], ["O", 0.6857, 0.3659, 0.5823], ["O", 0.6828, 0.9466, 0.7677], ["B", 0.4492, 0.8376, 0.7324], ["B", 0.5715, 0.6745, 0.5967], ["O", 0.1016, 0.3502, 0.6845], ["B", 0.3453, 0.6279, 0.8851], ["O", 0.3215, 0.1402, 0.5819], ["O", 0.4815, 0.8131, 0.6736], ["B", 0.6452, 0.8224, 0.7537], ["O", 0.8545, 0.8929, 0.6863], ["Ca", 0.9033, 0.1042, 0.6654], ["O", 0.4867, 0.9959, 0.6463], ["B", 0.1606, 0.4842, 0.6979], ["O", 0.0086, 0.3407, 0.6219], ["B", 0.5755, 0.9543, 0.6618], ["Ca", 0.623, 0.3403, 0.7857], ["O", 0.7961, 0.6305, 0.9675], ["B", 0.4551, 0.084, 0.6329], ["O", 0.4357, 0.5825, 0.782], ["B", 0.0825, 0.9952, 0.728], ["O", 0.4489, 0.5852, 0.8786], ["O", 0.9964, 0.1205, 0.6184], ["B", 0.1661, 0.0014, 0.8448], ["B", 0.849, 0.5371, 0.8293], ["O", 0.6382, 0.8006, 0.5817], ["O", 0.3316, 0.6693, 0.9657], ["B", 0.425, 0.6135, 0.8523], ["O", 0.8216, 0.6019, 0.7713], ["B", 0.1165, 0.1698, 0.9554], ["Ca", 0.5154, 0.7239, 0.9347], ["B", 0.9205, 0.3839, 0.6331], ["O", 0.2981, 0.6525, 0.5827], ["B", 0.7386, 0.4962, 0.5961], ["O", 0.4678, 0.9933, 0.967], ["O", 0.0354, 0.5373, 0.5831], ["B", 0.0012, 0.9389, 0.7732], ["B", 0.9007, 0.5766, 0.752], ["O", 0.993, 0.4918, 0.9674], ["B", 0.6484, 0.8957, 0.8784], ["O", 0.6539, 0.6414, 0.6976], ["O", 0.3484, 0.799, 0.7128], ["O", 0.2433, 0.56, 0.7556], ["O", 0.1939, 0.8724, 0.5823], ["Ca", 0.4982, 0.5232, 0.7309], ["B", 0.3127, 0.6057, 0.7807], ["O", 0.1949, 0.9931, 0.7172], ["O", 0.7709, 0.2899, 0.6335], ["B", 0.7102, 0.3828, 0.7232], ["O", 0.1382, 0.3072, 0.5852], ["O", 0.2983, 0.5832, 0.6894], ["B", 0.7537, 0.7664, 0.6916], ["O", 0.9538, 0.6624, 0.8345], ["O", 0.8409, 0.5065, 0.7287], ["O", 0.8295, 0.8696, 0.6223], ["O", 0.206, 0.854, 0.9672], ["O", 0.0188, 0.0404, 0.9675], ["O", 0.2012, 0.2178, 0.6631], ["B", 0.3204, 0.0026, 0.5923], ["B", 0.6189, 0.1554, 0.6941], ["B", 0.7741, 0.7066, 0.7785], ["O", 0.579, 0.6967, 0.6238], ["O", 0.682, 0.893, 0.8543], ["O", 0.1144, 0.0672, 0.7828], ["O", 0.6092, 0.8931, 0.9023], ["B", 0.6725, 0.334, 0.6301], ["O", 0.9981, 0.684, 0.9074], ["B", 0.6911, 0.835, 0.6307], ["O", 0.2622, 0.9659, 0.8429], ["B", 0.1994, 0.2974, 0.683], ["Ca", 0.8415, 0.8296, 0.8386], ["O", 0.2703, 0.2677, 0.7525], ["B", 0.1702, 0.6153, 0.5964], ["B", 0.9286, 0.9832, 0.6075], ["O", 0.7147, 0.4767, 0.623], ["O", 0.2977, 0.639, 0.9084], ["O", 0.6434, 0.1538, 0.7724], ["O", 0.6621, 0.3716, 0.9676], ["B", 0.5257, 0.6088, 0.8037], ["O", 0.0655, 0.1184, 0.7243], ["O", 0.8936, 0.8427, 0.79], ["B", 0.9968, 0.2404, 0.6016], ["O", 0.0391, 0.6005, 0.7583], ["O", 0.8688, 0.1806, 0.5845], ["O", 0.6701, 0.8408, 0.9672], ["B", 0.3378, 0.9586, 0.9557], ["O", 0.9724, 0.5076, 0.6473], ["Ca", 0.2763, 0.242, 0.6194], ["B", 0.6666, 0.5026, 0.9647], ["O", 0.8302, 0.7421, 0.8817], ["O", 0.5051, 0.5367, 0.5847], ["O", 0.1911, 0.1611, 0.9333], ["O", 0.4773, 0.1069, 0.6965], ["O", 0.8061, 0.629, 0.5835], ["O", 0.6716, 0.0747, 0.6808], ["B", 0.3718, 0.7329, 0.6899], ["O", 0.5337, 0.7733, 0.7345]]}, "structure_after_r2scan": {"lattice_angstrom": [[9.228, 5.328, 0.0], [-9.228, 5.328, 0.0], [0.0, 0.0, 49.793]], "sites_fractional": [["Si", 0.0072, 0.5076, 0.5499], ["Si", 0.1722, 0.8409, 0.5501], ["Si", 0.9959, 0.994, 0.5504], ["Si", 0.162, 0.3272, 0.5512], ["Si", 0.3267, 0.6644, 0.5502], ["Si", 0.3315, 0.1633, 0.549], ["Si", 0.5002, 0.5043, 0.5505], ["Si", 0.6622, 0.8281, 0.5497], ["Si", 0.4946, 0.0021, 0.5511], ["Si", 0.6697, 0.3359, 0.5496], ["Si", 0.8303, 0.6588, 0.5507], ["Si", 0.8404, 0.1711, 0.5522], ["C", 0.1684, 0.6724, 0.5366], ["C", 0.3344, 0.0023, 0.5355], ["C", 0.1634, 0.1631, 0.5378], ["C", 0.3303, 0.4972, 0.5387], ["C", 0.4969, 0.8333, 0.5389], ["C", 0.4997, 0.3354, 0.5386], ["C", 0.6676, 0.6653, 0.5371], ["C", 0.8307, 0.999, 0.5388], ["C", 0.6687, 0.1663, 0.5396], ["C", 0.8368, 0.4994, 0.537], ["C", 0.9978, 0.8289, 0.5386], ["C", 0.0022, 0.3367, 0.538], ["Si", 0.167, 0.6681, 0.4995], ["Si", 0.3334, 1.0, 0.499], ["Si", 0.1658, 0.1658, 0.4999], ["Si", 0.3323, 0.499, 0.5003], ["Si", 0.4988, 0.8335, 0.5003], ["Si", 0.4998, 0.3339, 0.5001], ["Si", 0.6671, 0.6662, 0.4997], ["Si", 0.8327, 0.9999, 0.5003], ["Si", 0.6673, 0.1663, 0.5006], ["Si", 0.8345, 0.5002, 0.4996], ["Si", 0.9994, 0.8319, 0.5002], ["Si", 0.0003, 0.334, 0.5001], ["C", 0.1667, 0.5, 0.4873], ["C", 0.3333, 0.8333, 0.4873], ["C", 0.1667, 1.0, 0.4873], ["C", 0.3333, 0.3333, 0.4873], ["C", 0.5, 0.6667, 0.4873], ["C", 0.5, 0.1667, 0.4873], ["C", 0.6667, 0.5, 0.4873], ["C", 0.8333, 0.8333, 0.4873], ["C", 0.6667, 1.0, 0.4873], ["C", 0.8333, 0.3333, 0.4873], ["C", 0.0, 0.6667, 0.4873], ["C", 0.0, 0.1667, 0.4873], ["Si", 0.1667, 0.5, 0.4492], ["Si", 0.3333, 0.8333, 0.4492], ["Si", 0.1667, 1.0, 0.4492], ["Si", 0.3333, 0.3333, 0.4492], ["Si", 0.5, 0.6667, 0.4492], ["Si", 0.5, 0.1667, 0.4492], ["Si", 0.6667, 0.5, 0.4492], ["Si", 0.8333, 0.8333, 0.4492], ["Si", 0.6667, 1.0, 0.4492], ["Si", 0.8333, 0.3333, 0.4492], ["Si", 0.0, 0.6667, 0.4492], ["Si", 0.0, 0.1667, 0.4492], ["C", 0.1667, 0.6667, 0.4366], ["C", 0.3333, 0.0, 0.4366], ["C", 0.1667, 0.1667, 0.4366], ["C", 0.3333, 0.5, 0.4366], ["C", 0.5, 0.8333, 0.4366], ["C", 0.5, 0.3333, 0.4366], ["C", 0.6667, 0.6667, 0.4366], ["C", 0.8333, 0.0, 0.4366], ["C", 0.6667, 0.1667, 0.4366], ["C", 0.8333, 0.5, 0.4366], ["C", 0.0, 0.8333, 0.4366], ["C", 0.0, 0.3333, 0.4366], ["Si", 0.1667, 0.6667, 0.3986], ["Si", 0.3333, 0.0, 0.3986], ["Si", 0.1667, 0.1667, 0.3986], ["Si", 0.3333, 0.5, 0.3986], ["Si", 0.5, 0.8333, 0.3986], ["Si", 0.5, 0.3333, 0.3986], ["Si", 0.6667, 0.6667, 0.3986], ["Si", 0.8333, 0.0, 0.3986], ["Si", 0.6667, 0.1667, 0.3986], ["Si", 0.8333, 0.5, 0.3986], ["Si", 0.0, 0.8333, 0.3986], ["Si", 0.0, 0.3333, 0.3986], ["C", 1.0, 0.5, 0.3861], ["C", 0.1667, 0.8333, 0.3861], ["C", 0.0, 0.0, 0.3861], ["C", 0.1667, 0.3333, 0.3861], ["C", 0.3333, 0.6667, 0.3861], ["C", 0.3333, 0.1667, 0.3861], ["C", 0.5, 0.5, 0.3861], ["C", 0.6667, 0.8333, 0.3861], ["C", 0.5, 1.0, 0.3861], ["C", 0.6667, 0.3333, 0.3861], ["C", 0.8333, 0.6667, 0.3861], ["C", 0.8333, 0.1667, 0.3861], ["Si", 1.0, 0.5, 0.3481], ["Si", 0.1667, 0.8333, 0.3481], ["Si", 0.0, 0.0, 0.3481], ["Si", 0.1667, 0.3333, 0.3481], ["Si", 0.3333, 0.6667, 0.3481], ["Si", 0.3333, 0.1667, 0.3481], ["Si", 0.5, 0.5, 0.3481], ["Si", 0.6667, 0.8333, 0.3481], ["Si", 0.5, 1.0, 0.3481], ["Si", 0.6667, 0.3333, 0.3481], ["Si", 0.8333, 0.6667, 0.3481], ["Si", 0.8333, 0.1667, 0.3481], ["C", 0.1667, 0.6667, 0.3354], ["C", 0.3333, 0.0, 0.3354], ["C", 0.1667, 0.1667, 0.3354], ["C", 0.3333, 0.5, 0.3354], ["C", 0.5, 0.8333, 0.3354], ["C", 0.5, 0.3333, 0.3354], ["C", 0.6667, 0.6667, 0.3354], ["C", 0.8333, 0.0, 0.3354], ["C", 0.6667, 0.1667, 0.3354], ["C", 0.8333, 0.5, 0.3354], ["C", 0.0, 0.8333, 0.3354], ["C", 0.0, 0.3333, 0.3354], ["H", 0.1667, 0.6667, 0.3139], ["H", 0.3333, 0.0, 0.3139], ["H", 0.1667, 0.1667, 0.3139], ["H", 0.3333, 0.5, 0.3139], ["H", 0.5, 0.8333, 0.3139], ["H", 0.5, 0.3333, 0.3139], ["H", 0.6667, 0.6667, 0.3139], ["H", 0.8333, 0.0, 0.3139], ["H", 0.6667, 0.1667, 0.3139], ["H", 0.8333, 0.5, 0.3139], ["H", 0.0, 0.8333, 0.3139], ["H", 0.0, 0.3333, 0.3139], ["Si", 0.9986, 0.5003, 0.9985], ["Si", 0.1718, 0.8333, 0.9998], ["Si", 0.0024, 0.0056, 0.9997], ["Si", 0.1649, 0.3287, 0.9996], ["Si", 0.3327, 0.6658, 0.9974], ["Si", 0.3346, 0.1677, 0.0018], ["Si", 0.5021, 0.501, 0.0002], ["Si", 0.6647, 0.833, 0.9987], ["Si", 0.4933, 0.9935, 0.9996], ["Si", 0.6676, 0.3383, 0.0001], ["Si", 0.8299, 0.6641, 0.9998], ["Si", 0.834, 0.1663, 0.006], ["C", 0.1668, 0.6657, 0.012], ["C", 0.3334, 0.0006, 0.0136], ["C", 0.1675, 0.1667, 0.0137], ["C", 0.3322, 0.4978, 0.0109], ["C", 0.4983, 0.8322, 0.0122], ["C", 0.5005, 0.3338, 0.0134], ["C", 0.6665, 0.6679, 0.0131], ["C", 0.8336, 0.9995, 0.0127], ["C", 0.6643, 0.166, 0.0103], ["C", 0.8341, 0.5003, 0.0131], ["C", 0.0003, 0.8341, 0.01], ["C", 0.0008, 0.3334, 0.0125], ["Si", 0.1669, 0.6668, 0.0499], ["Si", 0.3329, 0.9991, 0.0509], ["Si", 0.167, 0.1668, 0.0509], ["Si", 0.3335, 0.4997, 0.0498], ["Si", 0.4986, 0.8322, 0.0499], ["Si", 0.5003, 0.3342, 0.0508], ["Si", 0.6661, 0.6666, 0.0504], ["Si", 0.8334, 0.9994, 0.051], ["Si", 0.6656, 0.1665, 0.0508], ["Si", 0.8336, 0.5006, 0.0505], ["Si", 0.0001, 0.833, 0.0497], ["Si", 0.0008, 0.3338, 0.051], ["C", 0.1667, 0.5, 0.0631], ["C", 0.3333, 0.8333, 0.0631], ["C", 0.1667, 1.0, 0.0631], ["C", 0.3333, 0.3333, 0.0631], ["C", 0.5, 0.6667, 0.0631], ["C", 0.5, 0.1667, 0.0631], ["C", 0.6667, 0.5, 0.0631], ["C", 0.8333, 0.8333, 0.0631], ["C", 0.6667, 1.0, 0.0631], ["C", 0.8333, 0.3333, 0.0631], ["C", 0.0, 0.6667, 0.0631], ["C", 0.0, 0.1667, 0.0631], ["Si", 0.1667, 0.5, 0.1011], ["Si", 0.3333, 0.8333, 0.1011], ["Si", 0.1667, 1.0, 0.1011], ["Si", 0.3333, 0.3333, 0.1011], ["Si", 0.5, 0.6667, 0.1011], ["Si", 0.5, 0.1667, 0.1011], ["Si", 0.6667, 0.5, 0.1011], ["Si", 0.8333, 0.8333, 0.1011], ["Si", 0.6667, 1.0, 0.1011], ["Si", 0.8333, 0.3333, 0.1011], ["Si", 0.0, 0.6667, 0.1011], ["Si", 0.0, 0.1667, 0.1011], ["C", 0.1667, 0.6667, 0.1138], ["C", 0.3333, 0.0, 0.1138], ["C", 0.1667, 0.1667, 0.1138], ["C", 0.3333, 0.5, 0.1138], ["C", 0.5, 0.8333, 0.1138], ["C", 0.5, 0.3333, 0.1138], ["C", 0.6667, 0.6667, 0.1138], ["C", 0.8333, 0.0, 0.1138], ["C", 0.6667, 0.1667, 0.1138], ["C", 0.8333, 0.5, 0.1138], ["C", 0.0, 0.8333, 0.1138], ["C", 0.0, 0.3333, 0.1138], ["Si", 0.1667, 0.6667, 0.1517], ["Si", 0.3333, 0.0, 0.1517], ["Si", 0.1667, 0.1667, 0.1517], ["Si", 0.3333, 0.5, 0.1517], ["Si", 0.5, 0.8333, 0.1517], ["Si", 0.5, 0.3333, 0.1517], ["Si", 0.6667, 0.6667, 0.1517], ["Si", 0.8333, 0.0, 0.1517], ["Si", 0.6667, 0.1667, 0.1517], ["Si", 0.8333, 0.5, 0.1517], ["Si", 0.0, 0.8333, 0.1517], ["Si", 0.0, 0.3333, 0.1517], ["C", 1.0, 0.5, 0.1642], ["C", 0.1667, 0.8333, 0.1642], ["C", 0.0, 0.0, 0.1642], ["C", 0.1667, 0.3333, 0.1642], ["C", 0.3333, 0.6667, 0.1642], ["C", 0.3333, 0.1667, 0.1642], ["C", 0.5, 0.5, 0.1642], ["C", 0.6667, 0.8333, 0.1642], ["C", 0.5, 1.0, 0.1642], ["C", 0.6667, 0.3333, 0.1642], ["C", 0.8333, 0.6667, 0.1642], ["C", 0.8333, 0.1667, 0.1642], ["Si", 1.0, 0.5, 0.2023], ["Si", 0.1667, 0.8333, 0.2023], ["Si", 0.0, 0.0, 0.2023], ["Si", 0.1667, 0.3333, 0.2023], ["Si", 0.3333, 0.6667, 0.2023], ["Si", 0.3333, 0.1667, 0.2023], ["Si", 0.5, 0.5, 0.2023], ["Si", 0.6667, 0.8333, 0.2023], ["Si", 0.5, 1.0, 0.2023], ["Si", 0.6667, 0.3333, 0.2023], ["Si", 0.8333, 0.6667, 0.2023], ["Si", 0.8333, 0.1667, 0.2023], ["C", 0.1667, 0.6667, 0.2149], ["C", 0.3333, 0.0, 0.2149], ["C", 0.1667, 0.1667, 0.2149], ["C", 0.3333, 0.5, 0.2149], ["C", 0.5, 0.8333, 0.2149], ["C", 0.5, 0.3333, 0.2149], ["C", 0.6667, 0.6667, 0.2149], ["C", 0.8333, 0.0, 0.2149], ["C", 0.6667, 0.1667, 0.2149], ["C", 0.8333, 0.5, 0.2149], ["C", 0.0, 0.8333, 0.2149], ["C", 0.0, 0.3333, 0.2149], ["H", 0.1667, 0.6667, 0.2364], ["H", 0.3333, 0.0, 0.2364], ["H", 0.1667, 0.1667, 0.2364], ["H", 0.3333, 0.5, 0.2364], ["H", 0.5, 0.8333, 0.2364], ["H", 0.5, 0.3333, 0.2364], ["H", 0.6667, 0.6667, 0.2364], ["H", 0.8333, 0.0, 0.2364], ["H", 0.6667, 0.1667, 0.2364], ["H", 0.8333, 0.5, 0.2364], ["H", 0.0, 0.8333, 0.2364], ["H", 0.0, 0.3333, 0.2364], ["O", 0.7139, 0.2375, 0.7053], ["O", 0.3665, 0.1246, 0.7803], ["Ca", 0.1473, 0.5828, 0.934], ["B", 0.6174, 0.9731, 0.7609], ["Ca", 0.2228, 0.6909, 0.8298], ["O", 0.1839, 0.6655, 0.6214], ["O", 0.6614, 0.5826, 0.7985], ["O", 0.5844, 0.3084, 0.7366], ["B", 0.2857, 0.1216, 0.9435], ["O", 0.5623, 0.2275, 0.6319], ["O", 0.762, 0.357, 0.8205], ["O", 0.2777, 0.2859, 0.7063], ["B", 0.9452, 0.6542, 0.8893], ["O", 0.2904, 0.623, 0.7956], ["B", 0.2445, 0.1156, 0.7721], ["O", 0.0873, 0.45, 0.7153], ["O", 0.2219, 0.7238, 0.6675], ["Ca", 0.4069, 0.0612, 0.7352], ["Ca", 0.2597, 0.9564, 0.6712], ["O", 0.3242, 0.027, 0.9332], ["O", 0.491, 0.9053, 0.7444], ["O", 0.5363, 0.5034, 0.9668], ["O", 0.6938, 0.6716, 0.7531], ["O", 0.3341, 0.0297, 0.6214], ["O", 0.9807, 0.8531, 0.7432], ["B", 0.1222, 0.5054, 0.7408], ["O", 0.0721, 0.9596, 0.8432], ["B", 0.1441, 0.6287, 0.6474], ["O", 0.1499, 0.3006, 0.9666], ["O", 0.6881, 0.9172, 0.6437], ["O", 0.4591, 0.5103, 0.8259], ["B", 0.1937, 0.1931, 0.7266], ["O", 0.3303, 0.5928, 0.8572], ["O", 0.3369, 0.1727, 0.9692], ["O", 0.4638, 0.0112, 0.5831], ["O", 0.9835, 0.9738, 0.5828], ["O", 0.6858, 0.3603, 0.582], ["O", 0.688, 0.8916, 0.7636], ["B", 0.4557, 0.7915, 0.7269], ["B", 0.5833, 0.6658, 0.5962], ["O", 0.1023, 0.3011, 0.6805], ["B", 0.3561, 0.5536, 0.8839], ["O", 0.3245, 0.139, 0.5816], ["O", 0.4738, 0.7762, 0.6689], ["B", 0.644, 0.7661, 0.7498], ["O", 0.85, 0.8442, 0.6851], ["Ca", 0.8846, 0.0633, 0.6701], ["O", 0.4949, 0.9744, 0.6424], ["B", 0.1581, 0.4409, 0.6932], ["O", 0.0355, 0.3559, 0.6197], ["B", 0.5666, 0.9162, 0.6593], ["Ca", 0.6146, 0.2716, 0.7844], ["O", 0.7948, 0.6281, 0.9672], ["B", 0.477, 0.0769, 0.6314], ["O", 0.4324, 0.5233, 0.7783], ["B", 0.0707, 0.9527, 0.7246], ["O", 0.4403, 0.4919, 0.8752], ["O", 0.9969, 0.1219, 0.6188], ["B", 0.1817, 0.9451, 0.842], ["B", 0.8694, 0.4793, 0.8243], ["O", 0.6424, 0.7952, 0.5821], ["O", 0.3357, 0.6623, 0.9653], ["B", 0.4187, 0.5323, 0.8498], ["O", 0.8243, 0.5516, 0.7697], ["B", 0.1167, 0.1693, 0.9553], ["Ca", 0.5241, 0.6959, 0.9367], ["B", 0.9555, 0.3832, 0.6369], ["O", 0.2963, 0.6487, 0.5827], ["B", 0.7529, 0.489, 0.5961], ["O", 0.4672, 0.9913, 0.9667], ["O", 0.0355, 0.5406, 0.5826], ["B", 0.9914, 0.8872, 0.7699], ["B", 0.9008, 0.5261, 0.75], ["O", 0.9953, 0.4876, 0.9671], ["B", 0.6629, 0.8148, 0.8756], ["O", 0.6603, 0.5846, 0.6945], ["O", 0.3487, 0.7597, 0.7096], ["O", 0.2412, 0.5052, 0.7522], ["O", 0.2012, 0.8732, 0.5824], ["Ca", 0.4996, 0.4736, 0.728], ["B", 0.3138, 0.5527, 0.7768], ["O", 0.1836, 0.9518, 0.7136], ["O", 0.8073, 0.2897, 0.6395], ["B", 0.7055, 0.3341, 0.7227], ["O", 0.1428, 0.2997, 0.5841], ["O", 0.2818, 0.5456, 0.6824], ["B", 0.7545, 0.7136, 0.6896], ["O", 0.9754, 0.605, 0.8291], ["O", 0.8371, 0.4583, 0.7267], ["O", 0.851, 0.8653, 0.6223], ["O", 0.2058, 0.8518, 0.9669], ["O", 0.0177, 0.0407, 0.9673], ["O", 0.212, 0.1679, 0.6626], ["B", 0.329, 0.0045, 0.592], ["B", 0.6078, 0.1163, 0.6919], ["B", 0.7689, 0.6499, 0.7757], ["O", 0.6033, 0.6806, 0.6231], ["O", 0.6848, 0.8049, 0.8511], ["O", 0.1063, 0.0116, 0.78], ["O", 0.6328, 0.8201, 0.8998], ["B", 0.7077, 0.3269, 0.6317], ["O", 0.0375, 0.6335, 0.9013], ["B", 0.709, 0.8202, 0.6302], ["O", 0.2827, 0.9163, 0.8407], ["B", 0.2003, 0.25, 0.6813], ["Ca", 0.8565, 0.7616, 0.8346], ["O", 0.2624, 0.2146, 0.7507], ["B", 0.169, 0.6169, 0.5958], ["B", 0.9393, 0.9855, 0.6077], ["O", 0.756, 0.4691, 0.6231], ["O", 0.3194, 0.5735, 0.9078], ["O", 0.6536, 0.0996, 0.7709], ["O", 0.6614, 0.3687, 0.9675], ["B", 0.5182, 0.5442, 0.8005], ["O", 0.0578, 0.0793, 0.7211], ["O", 0.8864, 0.7884, 0.7867], ["B", 0.0053, 0.243, 0.6007], ["O", 0.0394, 0.549, 0.7552], ["O", 0.8745, 0.1864, 0.5845], ["O", 0.6726, 0.8414, 0.9673], ["B", 0.3362, 0.9553, 0.9555], ["O", 0.0216, 0.5001, 0.6538], ["Ca", 0.2701, 0.2314, 0.6181], ["B", 0.6666, 0.4995, 0.9646], ["O", 0.8538, 0.6741, 0.8771], ["O", 0.5082, 0.5302, 0.5839], ["O", 0.191, 0.1601, 0.9333], ["O", 0.469, 0.084, 0.6918], ["O", 0.8087, 0.6225, 0.5836], ["O", 0.6558, 0.0297, 0.6804], ["B", 0.339, 0.7037, 0.682], ["O", 0.5348, 0.7203, 0.7301]]}, "definitions": "The barrier for holes is the channel's valence edge less the insulator's, and that for electrons is the insulator's conduction edge less the channel's. By our own rule, the glass's valence edge passes over one filled level for every 20 anions, which in oxides usually puts it 0.2 to 0.7 eV under the highest, and with nitrogen can put it further. Its conduction edge passes over up to as many empty levels that are spread over fewer than ten atoms.", "run_times": ["r²SCAN and HSE06 on the channel's crystal (8 atoms): 8 s on 16 vCPUs (Intel Xeon).", "melt, quench and vibrations of the glass with PET-MAD, 6 runs (132 atoms): 2,603 to 2,771 s each on 4 vCPUs (AMD EPYC).", "r²SCAN relaxation of the glass in the DFT code, 6 runs (132 atoms): 469 to 1,040 s each on 16 vCPUs (Intel Xeon).", "levels of the glass in the DFT code, once with HSE06 and twice with dielectric-dependent PBE0, 6 runs (132 atoms): 248 to 482 s each on 16 vCPUs (AMD EPYC, Intel Xeon).", "melt and quench of the insulator on the channel with PET-MAD, 10 runs (300 atoms): 703 to 1,943 s each on 16 vCPUs (AMD EPYC, Intel Xeon).", "r²SCAN relaxation of the stack in the DFT code, 10 runs (396 atoms): 259 to 639 s each on 16 vCPUs (AMD EPYC, Intel Xeon)."]}